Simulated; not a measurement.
{"formula": "CeO2", "space_group": "Fm-3m", "property": "the optical frequencies, with the atoms that move in each", "method": {"name": "lattice dynamics at Γ, starting from the crystal as relaxed in revTPSS", "program": "VASP 6.6.1", "run_in": "revTPSS", "as_run": ["VASP calculated the vibrations at Γ from displacements in revTPSS, for the relaxed crystal."], "in_general": "The harmonic frequencies at the zone centre of the primitive cell are calculated in the ground state's own method and magnetic order, for a metal or an insulator. They leave out the longitudinal shift, anharmonicity and the rest of the zone, so they can't show that a crystal is stable. Against 15 or more crystals' measurements, r²SCAN's and HSE06's highest frequency was typically 2 or 3% off, more if soft. Our DFT code gives the force constants, or VASP the forces on displaced atoms, from which our own scripts take them. The scripts impose the crystal's symmetry and the acoustic sum rule, and find the modes."}, "notes": ["VASP calculated the vibrations at Γ from displacements in revTPSS, for the relaxed crystal."], "values": {"lowest_optical_vibration_at_Γ_in_cm⁻¹": 275, "highest_vibration_at_Γ_without_the_longitudinal_shift_in_cm⁻¹": 432}, "structure": {"cell": {"a": 5.438}, "sites": [["Ce", "4a", 0, 0, 0], ["O", "8c", 0.25, 0.25, 0.25]], "relaxed_in": "revTPSS", "starting_structure": "a measured one from the Crystallography Open Database"}, "notes_on_the_results": {"notes": ["Optical vibrations at Γ in cm⁻¹, each with the element that has the largest share of its kinetic energy: 275 (×3, 81% O), 432 (×3, 100% O). In a polar crystal these are the transverse frequencies.", "Each element's frequency in cm⁻¹, if one of its atoms moved in every primitive cell, all in step, with the other atoms held, as a root mean square over sites and directions: Ce 119 and O 352. That leaves out the forces between an atom and its own copies, the nearest 3.8 Å away, so an atom that moved alone could be far faster. The root mean square of all the frequencies at Γ, with the three acoustic ones as zero, is 296 cm⁻¹."]}, "run_times": {"this_calculation": ["VASP, revTPSS forces in one displaced cell for Γ phonons, 2 runs (3 atoms, 7×7×7 k-mesh): 44 to 55 s each on 16 vCPUs (AMD EPYC)."]}}